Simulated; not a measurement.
{"formula": "BaHo2ZnO5", "space_group": "Pnma", "property": "band gap", "method": {"name": "HSE06, without phonons or spin–orbit coupling", "program": "our DFT code", "known_error": "In our tests on crystals other than halides to which it gave 4 to 6 eV, HSE06 missed 14 measured band gaps by 0.4 eV on average, nearly always too narrow, and 28 edges of absorption by as much, either way."}, "notes": ["Real 4f levels can lie within the gap, and absorb light below it.", "The remaining notes are on the crystal's structure and ground state.", "Ho is calculated as trivalent, with its 4f electrons held in the core, so their moment and levels are left out. Its PAW file is pslibrary's, regenerated with an added f projector that was set by agreement with VASP."], "structure": {"cell": {"a": 12.267, "b": 5.682, "c": 7.028}, "sites": [["Ba", "4c", 0.1005, 0.25, 0.0775], ["Ho", "4c", 0.2079, 0.25, 0.6205], ["Ho", "4c", 0.4255, 0.25, 0.9006], ["Zn", "4c", 0.3492, 0.25, 0.309], ["O", "4c", 0.3988, 0.25, 0.5758], ["O", "8d", 0.0658, 0.5021, 0.6651], ["O", "8d", 0.2247, 0.0008, 0.3594]], "relaxed_in": "r²SCAN", "starting_structure": "a measured one from the Crystallography Open Database"}, "values": {"band_gap_eV": 4.68, "gap_type": "direct", "valence_top_at": "Γ", "conduction_bottom_at": "Γ", "least_direct_gap_eV": 4.68}, "ground_state": {"method": "r²SCAN", "program": "our DFT code", "energy_above_hull_meV_per_atom": 0, "band_gap_eV": 3.64, "magnetic_order_without_4f_moments": "none"}, "run_times": {"this_property": ["Our DFT code, HSE06 single point with band energies (36 atoms, 18 k-points, bands at 6 k-points): 9.4 min on 16 vCPUs (AMD EPYC)."]}}